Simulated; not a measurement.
{"material": "amorphous Sb₂₇Se₇₃", "family": "infrared chalcogenide glasses", "design": {"base": "Se", "second": "Sb", "second_percent": 27, "third": null, "third_percent": 0, "fourth": null, "fourth_percent": 0}, "nominal_atomic_percent": {"Sb": 27.0, "Se": 73.0}, "method": "One cell of this glass. A learned potential (a NEP) made a melt of about 100 atoms at 1400 K. The DFT code then cooled it on r²SCAN+rVV10's own forces, from 1200 to 300 K at 14 K/ps under 0.3 GPa, at Γ, with large-core PAW datasets, a cutoff of 300 eV, a smearing of 0.15 eV, steps of 10 fs and a loose convergence of the electrons. It then relaxed the atoms and the volume at 0 K, with its usual datasets. One cell's values scatter about the glass's. The load was chosen to bring six trial glasses near their measured densities when a learned potential cooled them. So fast a quench leaves more disorder than a real glass has, and the composition may really crystallise or unmix. The DFT code calculated the cells in r²SCAN+rVV10 at Γ, without spin. A cell counts as relaxed if no force is over 0.15 eV/Å. A learned potential proposes how the ions follow a strain or a field, and directions in which it slides are pinned. That can leave one cell's modulus a fifth too high. The moduli are Voigt's averages, an upper bound. Neighbours are counted within 0.4 Å of the sum of their covalent radii but not across four-membered rings, and their means are over the atoms. The mean bond length averages each kind of bond's median. The formation energy is from the elements' crystals, in the same build and at the same cutoff but on their own k-meshes, with no correction. The electrons' responses are plain r²SCAN's. ε∞ and the Born charges are by perturbation theory, on a shifted 2×2×2 mesh. The spectrum is the DFT code's, of independent electrons on a 2×2×2 mesh, with the empty bands raised by HSE06's shift. Tauc's line is fitted where α is 100,000 to 400,000 per cm. The index is at 1550 nm, from that spectrum alone. The index leaves out the defects' absorption, below the Tauc gap or under 0.25 eV in r²SCAN. From that cut up to the foot of the range of Tauc's fit, or to 0.2 eV above the cut if that is higher, ε₂ is capped by a curve of Tauc's form, (1 − cut/E)², which is scaled to meet the spectrum there, so that ε₂ falls to zero with no step. That shape is a choice. The cut, and the share of ε₂ that the cap keeps, are the whole glass's. A nearly gapless cell's index can be a fifth from the others'. In plain r²SCAN this cell's gap is 1.07 eV at Γ, but 0.98 eV on the spectrum's mesh, so a gap at Γ overstates its band gap.", "check_against_measurements": "None of these values has been checked against measurements.", "atoms_in_the_cell": {"Sb": 26, "Se": 71}, "density_g_per_cm3": 4.876, "youngs_modulus_gpa": null, "mean_coordination": 2.309, "mean_bond_length_angstrom": 2.555, "formation_energy_ev_per_atom": -0.082, "static_dielectric_constant": 18.222, "refractive_index": 3.048, "tauc_gap_ev": 1.393, "bulk_modulus_gpa": null, "shear_modulus_gpa": null, "electronic_dielectric_constant": 9.399, "hse06_gap_between_levels_at_gamma_ev": 1.515, "failures": [], "structure_relaxed_by_dft": {"cubic_cell_side_angstrom": 14.402, "positions_angstrom": {"Sb": [[14.196, 12.38, 13.065], [13.135, 6.251, 3.973], [6.232, 0.281, 8.319], [6.014, 11.236, 6.286], [1.224, 3.065, 11.67], [12.05, 13.949, 1.822], [2.502, 10.799, 0.694], [7.586, 4.87, 13.676], [2.603, 12.474, 3.976], [8.316, 3.574, 6.649], [9.857, 0.523, 9.534], [5.345, 4.141, 2.355], [1.675, 5.581, 0.497], [3.524, 7.93, 5.353], [10.198, 7.002, 7.38], [13.077, 2.343, 13.766], [10.013, 2.737, 1.33], [9.45, 7.056, 1.85], [4.025, 0.788, 0.788], [4.272, 3.598, 6.194], [13.738, 6.9, 8.113], [10.673, 13.658, 5.455], [6.285, 7.154, 8.038], [8.776, 10.544, 3.761], [4.863, 12.136, 12.715], [12.168, 10.121, 10.286]], "Se": [[3.226, 1.445, 9.204], [12.343, 8.963, 12.606], [5.97, 7.582, 10.575], [12.198, 12.484, 11.479], [7.045, 9.926, 0.853], [3.285, 7.042, 13.363], [9.963, 11.969, 13.953], [10.349, 2.4, 7.767], [1.722, 12.839, 11.251], [2.38, 5.534, 6.775], [4.557, 1.406, 3.178], [10.084, 5.515, 14.2], [12.204, 8.293, 6.438], [13.278, 4.03, 6.942], [2.679, 6.058, 11.303], [3.91, 1.131, 11.411], [8.539, 9.212, 7.627], [3.156, 10.959, 11.167], [11.441, 11.417, 1.286], [0.999, 8.652, 5.601], [9.662, 0.284, 2.438], [4.311, 10.369, 4.438], [4.211, 12.448, 1.827], [13.495, 0.373, 8.131], [1.399, 0.821, 0.895], [0.667, 10.941, 5.842], [3.004, 5.259, 2.745], [5.165, 3.026, 12.247], [1.27, 2.859, 9.056], [4.532, 13.22, 6.998], [1.054, 13.867, 7.206], [7.802, 1.586, 10.838], [0.781, 4.119, 5.609], [13.444, 4.392, 12.137], [11.921, 13.077, 7.748], [0.814, 7.781, 1.706], [7.292, 12.559, 4.438], [8.882, 9.181, 12.207], [6.638, 1.674, 6.09], [13.447, 2.444, 3.198], [6.462, 6.372, 1.019], [4.167, 8.603, 7.809], [13.292, 4.507, 1.969], [11.534, 6.728, 9.59], [0.507, 6.967, 11.018], [9.16, 5.179, 3.591], [11.178, 4.814, 5.027], [3.048, 8.557, 1.914], [0.729, 11.466, 2.527], [1.293, 1.771, 3.097], [6.691, 12.38, 10.918], [8.416, 13.297, 8.064], [8.164, 7.141, 11.318], [7.31, 4.097, 9.034], [5.024, 4.606, 8.594], [0.111, 9.774, 13.014], [3.887, 3.412, 14.192], [9.514, 10.39, 10.299], [14.081, 0.92, 11.837], [10.623, 1.791, 13.338], [10.784, 11.074, 5.243], [12.985, 13.811, 4.235], [7.556, 2.573, 0.613], [11.844, 7.905, 2.481], [7.848, 8.614, 5.362], [1.229, 11.715, 8.106], [5.893, 5.125, 4.936], [7.922, 14.007, 12.141], [5.302, 9.728, 13.612], [0.647, 8.809, 9.536], [7.87, 12.114, 0.704]]}}, "notes_on_the_results": {"why_null": "Values of youngs_modulus_gpa, bulk_modulus_gpa and shear_modulus_gpa that aren't known to be sound are left out."}, "run_times": ["melt and quench on a learned NEP in LAMMPS, and an anneal on PET-MAD-S 1.6, of which only 4 hot melts are used here, 6 runs (97 to 103 atoms): 683 to 880 s each on 4 vCPUs (Intel Xeon).", "r²SCAN+rVV10 dynamics in the DFT code, for one of a quench's four stages, 16 runs (97 to 103 atoms): 2,332 to 11,401 s each on 16 vCPUs (AMD EPYC, Intel Xeon).", "r²SCAN+rVV10 relaxation, 4 runs (97 to 103 atoms): 112 to 478 s each on 8 vCPUs (AMD EPYC, Intel Xeon).", "r²SCAN+rVV10 elastic constants in the DFT code, with the ions' moves proposed by the learned potential PET-MAD-S 1.6, 4 runs (97 to 103 atoms): 311 to 478 s each on 16 vCPUs (Intel Xeon).", "r²SCAN optical spectrum and HSE06 levels in the DFT code, 4 runs (97 to 103 atoms): 157 to 425 s each on 16 vCPUs (AMD EPYC, Intel Xeon).", "r²SCAN response to a field in the DFT code, 4 runs (97 to 103 atoms): 343 to 728 s each on 16 vCPUs (AMD EPYC, Intel Xeon).", "r²SCAN+rVV10 force constants in the DFT code, along moves proposed by the learned potential PET-MAD-S 1.6, 4 runs (97 to 103 atoms): 193 to 362 s each on 16 vCPUs (AMD EPYC, Intel Xeon)."]}